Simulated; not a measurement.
{"formula": "Ge2ON2", "space_group": "Cmc2_1", "property": "point defect", "of": {"defect": "C on N's site"}, "method": {"name": "HSE06 supercell at one k-point, with the atoms held where r²SCAN left them after a search in PBEsol, and corrected for its size", "program": "VASP 6.6.1, with our DFT code for the band gap and the permittivities, and pydefect 0.10.1 for the correction", "known_error": "Only two deep acceptors' levels were checked, which were 0.06 and 0.13 eV deeper than measured."}, "notes": ["Charges from +1 to −1 were calculated, in a supercell of 60 atoms whose images lie 9.8 Å apart. There, at one mean-value k-point, away from Γ, VASP relaxed nine defect structures with PBEsol, and then, with r²SCAN, the best at each charge that the defect held. A relaxation stops, often at its first step in the second functional, once it is predicted to gain under 4 meV more in the first or 8 meV in the second, and that gain is counted. One that runs out of steps may have up to 50 meV left. The size correction (after Kumagai and Oba) uses a static permittivity of 6.6 to 7.6 by axis.", "Only the nearest neighbours are listed, so longer bonds may be left out.", "The remaining notes are on the crystal's structure and ground state.", "The gap in r²SCAN is typically 20 to 30% too narrow, by our tests."], "caution": "Some of these results are doubtful; see the notes after them.", "structure": {"cell": {"a": 9.33, "b": 5.775, "c": 5.124}, "sites": [["Ge", "8b", 0.1751, 0.1542, 0], ["O", "4a", 0, 0.2404, 0.0817], ["N", "8b", 0.2083, 0.1283, 0.6508]], "relaxed_in": "r²SCAN", "starting_structure": "a measured one from the Crystallography Open Database"}, "values": {"host_band_gap_eV": 4.43, "stable_charges": [0, -1], "further_charges_may_be_stable": true, "transition_levels": [{"charges": "0/-1", "above_valence_band_eV": 2.53, "below_conduction_band_eV": 1.9}]}, "ground_state": {"method": "r²SCAN", "program": "our DFT code", "energy_above_hull_meV_per_atom": 4, "magnetic_order": "none"}, "notes_on_the_results": {"notes": ["VASP then ran HSE06 on three of the defect's structures and on the perfect cell, with the atoms held. Those are the states that were stable in r²SCAN or might become so, and the hybrid hasn't tested any other charge. The valence-band top is the perfect cell's highest level, moved by r²SCAN's step from its k-point to the true top, and the gap of 4.4 eV is HSE06's by our DFT code.", "The study in r²SCAN has these doubts. At a charge of +1, but for the move of the valence-band top to HSE06's, holes are bound hardly more deeply than in the perfect crystal, if at all, and may lie on the host. So that charge isn't counted. Whether a charge more positive than 0 is stable isn't known, since that turns on an energy that this method can't give. The hybrid ran only on its structures, so a level beside a charge of +1 isn't settled here either.", "As the Fermi level rises through the gap, the defect's charge goes from 0 to −1. (0/−1) lies 2.53 eV above the valence-band top and 1.90 eV below the conduction-band bottom. No positive state was found to be stable in the gap (though the crossing (+1/0) lies only 0.05 eV inside the valence band).", "Counting from the valence-band top, the study from r²SCAN's energies, in the same gap, has (+1/0) at 0.11 eV; (0/−1) at 2.53 eV. Not all of that study's levels are settled.", "At a charge of −1, it has 3 Ge at 1.85 Å, where N had 3 Ge at 1.83 Å. At a charge of 0, with one unpaired electron and 79% of the atoms' spin on one C, it has 3 Ge at 1.90 Å, where N had 3 Ge at 1.83 Å.", "At a charge of +1, HSE06 leaves a force of 0.8 eV/Å, net of any in the perfect cell, on an atom of a localised state that misses being stable by 0.05 eV, so that state might gain up to some tenths of an eV by relaxing.", "HSE06 often makes so wide a gap too narrow, by a few tenths of an eV or, in the widest, by over 2 eV, so levels may lie further from one edge or both than is given, and one just inside the true gap may be missed.", "The remaining notes are on the crystal's structure and ground state.", "Only estimates put some other structures of this formula higher, so one may still be lower. They rest partly on a stored DFT result in VASP's r²SCAN, shifted by a fit to the scale of our DFT code's r²SCAN, and partly on structures that a learned potential relaxed, and DFT didn't."]}, "run_times": {"this_property": ["Our DFT code, r²SCAN single point (10 atoms, 72 k-points): 11 s on 4 vCPUs (AMD EPYC).", "Our DFT code, HSE06 single point with band energies (10 atoms, 48 k-points, bands at 2 k-points): 41 s on 16 vCPUs (AMD EPYC).", "Our DFT code, r²SCAN single point with band energies (10 atoms, 180 k-points, bands at 4 k-points): 15 s on 4 vCPUs (AMD EPYC).", "Our DFT code, r²SCAN DFPT Γ-point phonons, permittivity and Born charges with their ground state (10 atoms, 72 k-points, further k-points of its own for the field's response): 11 s on 16 vCPUs (AMD EPYC).", "pydefect, finite-size charge corrections, 10 runs: 1 to 3 s each on 4 vCPUs, summing to 19 s.", "Its runs, timed or not, include those on the perfect crystal, and the semilocal search for the defect's structures."]}}